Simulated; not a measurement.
{"formula": "HfFeH3", "space_group": "Cmcm", "property": "Bader charges", "method": {"name": "r²SCAN, with Bader's analysis of the density", "program": "our DFT code", "known_error": "In our tests on over 100 crystals, our DFT code's and VASP's mean charges of an element differed by 0.01 e in the median, and by about 0.3 e at most, in perchlorates, where our DFT code's match a calculation with all the electrons."}, "notes": ["A Bader charge is not an oxidation state: in a salt it's usually smaller, and in an alloy it also counts how the atoms share the space.", "Our own script averages the atoms' charges, and gives any maximum of the density on a bond between two like atoms of a non-metal or metalloid to those atoms.", "The values leave out spin–orbit coupling.", "The remaining notes are on the crystal's structure and ground state.", "r²SCAN can choose the wrong magnetic order, or give one to a crystal that really has none.", "r²SCAN puts the magnetic metals Cr, Fe and Co too low in energy beside many of their compounds, so this crystal's energy above the hull may be too high."], "caution": "The crystal's structure or ground state is in some doubt; see the notes after the results.", "values": {"mean_charges_e": {"Hf": 1.9, "Fe": -0.25, "H": -0.55}, "mean_basin_volumes_Å3": {"Hf": 12.1, "Fe": 12.4, "H": 4.8}}, "structure": {"cell": {"a": 3.486, "b": 10.333, "c": 4.307}, "sites": [["Hf", "4c", 0, 0.1254, 0.25], ["Fe", "4c", 0, 0.417, 0.25], ["H", "4c", 0, 0.9176, 0.25], ["H", "8f", 0, 0.3087, 0.5081]], "relaxed_in": "r²SCAN", "starting_structure": "a calculated one, made by putting other elements into a structure from the Materials Project or the Crystallography Open Database and relaxing it with the learned potential PET-OMat"}, "ground_state": {"method": "r²SCAN", "program": "our DFT code", "energy_above_hull_meV_per_atom": 34, "magnetic_order": "antiferromagnetic"}, "notes_on_the_results": {"notes": ["The remaining notes are on the crystal's structure and ground state.", "Calculated moments can open a gap as narrow as this crystal's in one that is really a metal, as r²SCAN's do in TaSe₂, though a real gap may also be wider."]}, "run_times": {"this_property": ["Our DFT code, r²SCAN single point with Bader charges (20 atoms, 240 k-points, spin-polarised): 29 s on 16 vCPUs (Intel Xeon)."]}}